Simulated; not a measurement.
{"formula": "CaMgP2O7", "space_group": "P-1", "property": "point defect", "of": {"defect": "Mg vacancy"}, "method": {"name": "HSE06 supercell at one k-point, with the atoms held where r²SCAN left them after a search in PBEsol, and corrected for its size", "program": "VASP 6.6.1, with our DFT code for the band gap and the permittivities, and pydefect 0.10.1 for the correction", "known_error": "This sort of defect wasn't checked systematically, but donors' levels deeper than 0.1 eV were 0.3 eV from measured ones on average, and anion vacancies' 0.5 eV; it binds localised holes less deeply than our study in r²SCAN, by up to 2 eV in the widest gaps."}, "notes": ["Charges from +2 to −2 were calculated, in a supercell of 88 atoms whose images lie 9.5 Å apart. There, at one mean-value k-point, away from Γ, VASP relaxed 45 defect structures with PBEsol, and then, with r²SCAN, the best at each charge that the defect held. A relaxation stops, often at its first step in the second functional, once it is predicted to gain under 4 meV more in the first or 8 meV in the second, and that gain is counted. One that runs out of steps may have up to 50 meV left. The size correction (after Kumagai and Oba) uses a static permittivity of 6.8 to 10.7 by axis.", "Only the nearest neighbours are listed, so longer bonds may be left out.", "The remaining notes are on the crystal's structure and ground state.", "The gap in r²SCAN is typically 20 to 30% too narrow, by our tests."], "caution": "Some of these results are doubtful; see the notes after them.", "structure": {"cell": {"a": 6.437, "b": 6.531, "c": 6.622, "alpha": 66.14, "beta": 87.03, "gamma": 82.52}, "sites": [["Ca", "2i", 0.14, 0.2313, 0.3203], ["Mg", "2i", 0.3512, 0.4017, 0.7251], ["P", "2i", 0.142, 0.7307, 0.2493], ["P", "2i", 0.3709, 0.8615, 0.8276], ["O", "2i", 0.029, 0.3949, 0.7828], ["O", "2i", 0.066, 0.8838, 0.3631], ["O", "2i", 0.2195, 0.8947, 0.0169], ["O", "2i", 0.2716, 0.7066, 0.7534], ["O", "2i", 0.3283, 0.5542, 0.3646], ["O", "2i", 0.3743, 0.1023, 0.6575], ["O", "2i", 0.4158, 0.244, 0.063]], "relaxed_in": "r²SCAN", "starting_structure": "a guess, made by putting other elements into another crystal's structure, and relaxing or resizing it with learned potentials"}, "values": {"host_band_gap_eV": 7.22, "stable_charges": null, "transition_levels": [{"charges": "+2/+1", "above_valence_band_eV": 0.31, "below_conduction_band_eV": 6.91}, {"charges": "+1/-1", "above_valence_band_eV": null, "below_conduction_band_eV": null}, {"charges": "-1/-2", "above_valence_band_eV": 1.39, "below_conduction_band_eV": 5.83}]}, "ground_state": {"method": "r²SCAN", "program": "our DFT code", "energy_above_hull_meV_per_atom": 0, "magnetic_order": "none"}, "notes_on_the_results": {"notes": ["VASP then ran HSE06 on five of the defect's structures and on the perfect cell, with the atoms held. Those are the states that were stable in r²SCAN or might become so, and the hybrid hasn't tested any other charge. The valence-band top is the perfect cell's highest level, moved by r²SCAN's step from its k-point to the true top, and the gap of 7.2 eV is HSE06's by our DFT code.", "The study in r²SCAN has these doubts. The closed shell at a charge of 0 came out unstable beside a stable open one, from whose structure it wasn't started. So a lower form or spin of it may have been missed, and its energy and levels aren't settled. With the Fermi level at the conduction-band bottom, Ca on Mg's site and a distant vacancy of Ca together cost 2.4 eV less, so there this vacancy may turn into such a pair. By this method a hole also traps itself in the perfect crystal, by 1.15 eV, so no more than the rest of its depth binds it to the defect. The hybrid ran only on its structures, so a level beside a charge of 0 isn't settled here either.", "As the Fermi level rises through the gap, the defect's charge seems to go from +2 to +1, then −1, then −2. (+2/+1) lies 0.31 eV above the valence-band top and 6.91 eV below the conduction-band bottom. (+1/−1) isn't settled, and came out 1.20 eV above the valence-band top and 6.02 eV below the conduction-band bottom. It takes more than one electron at once, but there the charge 0 lies 0.04 eV higher, so near that a negative U isn't shown. (−1/−2) lies 1.39 eV above the valence-band top and 5.83 eV below the conduction-band bottom.", "Counting from the valence-band top, the study from r²SCAN's energies, in the same gap, has (+2/+1) at 0.32 eV; (+1/−1) unsettled at 0.59 eV; (−1/−2) at 2.46 eV. That study's energy at a charge of −1 isn't plain r²SCAN's, whose self-interaction tends to spread a carrier. The trapped hole's energy is taken from its orbital, as calculated in the same structure without that carrier. Not all of that study's levels are settled.", "At a charge of −2, its 6 nearest O (at first 2.07 to 2.19 Å away) move about 0.3 Å outwards. At a charge of −1, with one unpaired electron and 89% of the atoms' spin on two O, its 6 nearest O (at first 2.07 to 2.19 Å away) move by 0.1 to 0.4 Å outwards. At a charge of +1, with one unpaired electron and 77% of the atoms' spin on one O, one O atom nearby moves 1.6 Å, and then has 1 O at 1.37 Å. At a charge of +2, one O atom nearby moves 1.9 Å, and then has 2 O at 1.42 to 1.55 Å.", "At a charge of +2, HSE06 leaves a force of 1.5 eV/Å, net of any in the perfect cell, on an atom, so that state might gain up to some tenths of an eV by relaxing. With self-interaction taken out, the study in r²SCAN traps a hole 2.46 eV from the valence-band top, at a charge of −1. Methods can differ by half an eV or more on such a carrier, even on one structure.", "At a charge of +2 at least one starting structure didn't settle, or rearranged the whole cell, and is left out. At a charge of 0 or above, the vacancy's holes can bond the anions around it in many ways. So further starting structures brought those anions together, or moved one towards the empty site. The most promising new structures, if any, were also relaxed in r²SCAN, and count where it finds them clearly lower. A still lower one isn't ruled out.", "In the study in r²SCAN, the last hole at a charge of +2 is bound hardly more deeply, if at all, than one that traps itself in the perfect crystal, which gains 1.15 eV with its self-interaction avoided. So it may belong or pass to the host, and that charge may not be stable. HSE06 often makes so wide a gap too narrow, by a few tenths of an eV or, in the widest, by over 2 eV, so levels may lie further from one edge or both than is given, and one just inside the true gap may be missed."]}, "run_times": {"this_property": ["Our DFT code, r²SCAN single point (22 atoms, 48 k-points): 14 s on 4 vCPUs (AMD EPYC).", "Our DFT code, HSE06 single point with band energies (22 atoms, 3×3×3 k-mesh, bands at 1 k-point): 82 s on 16 vCPUs (AMD EPYC).", "Our DFT code, r²SCAN single point with band energies (22 atoms, 80 k-points, bands at 4 k-points): 12 s on 16 vCPUs (AMD EPYC).", "Our DFT code, r²SCAN DFPT Γ-point phonons, permittivity and Born charges with their ground state (22 atoms, 48 k-points, further k-points of its own for the field's response): 58 s on 16 vCPUs (AMD EPYC).", "pydefect, finite-size charge corrections, 42 runs: 2 to 5 s each on 4 vCPUs, summing to 1.9 min.", "Its runs, timed or not, include those on the perfect crystal, and the semilocal search for the defect's structures."]}}